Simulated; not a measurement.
{"material": "amorphous Si₅₁Al₃₉Zr₁₀ oxynitride with 39% N", "family": "silicate glasses and oxynitrides", "design": {"base": "Si", "second": "Al", "second_percent": 39, "third": "Zr", "third_percent": 10, "fourth": null, "fourth_percent": 0, "nitrogen": 39}, "nominal_atomic_percent": {"Al": 15.54, "N": 23.46, "O": 36.7, "Si": 20.32, "Zr": 3.98}, "method": "One cell of this glass, which learned potentials quenched from the melt and DFT then relaxed. One cell's values scatter about the glass's. Springs kept the hot anions from pairing. So fast a quench leaves more disorder than a real glass has, and the composition may really crystallise or unmix. VASP then calculated the cells in r²SCAN+rVV10 at one k-point, without spin. A cell counts as relaxed if no force is over 0.15 eV/Å. A learned potential proposes how the ions follow a strain or a field, and directions in which it slides are pinned. That can leave one cell's modulus a fifth too high. The moduli are Voigt's averages, an upper bound. Neighbours are counted within 1.32 times the cation's usual distance to its three nearest anions, and their means are over the cations. The mean bond length averages each kind of bond's median. The formation energy is from the elements' crystals and molecules, whose runs had their own cutoff and k-meshes, with no correction. The electrons' responses are plain r²SCAN's. The spectrum is of independent electrons on a finer mesh, with the empty bands raised by HSE06's shift. Tauc's line is fitted where α is 30,000 to 200,000 per cm, and no gap is given where it ends well below the cells' lowest transitions. The index is at 633 nm, from ε∞ in a finite field, with that spectrum's dispersion.", "check_against_measurements": {"summary": "Against measurements on dense films and bulk glasses of oxides and oxynitrides, this method's mean error, and its root-mean-square error in a change, were: density 1% low and 5% (45 cases); Young's modulus 18% low and 21% (29 cases); index 1% high and 3% (34 cases); dielectric constant κ 3% low and 37% (76 cases); Tauc gap 13% low and 23% (31 cases, and 1 with no value). Over amorphous materials of all sorts, they were 1% high and 2% for 50 bond lengths, and 1% high and 13% for 53 coordination numbers. No formation energy or thermal conductivity was compared.", "properties": {"density": {"bar": "met", "least_change_taken_as_resolved": "12%"}, "Young's modulus": {"bar": "missed, with an error in a change of 21% (23% among films), against a bar of 11% and 64% for predicting no change", "least_change_taken_as_resolved": "26%"}, "refractive index": {"bar": "missed, with an error in a change of 4.1% among films, against a bar of 3.5% and 19% for predicting no change", "least_change_taken_as_resolved": "7%"}, "dielectric constant κ": {"bar": "missed, with an error in a change of 37% (45% among films), against a bar of 15% and 90% for predicting no change", "least_change_taken_as_resolved": "57%"}, "Tauc gap": {"bar": "missed, with an error in a change of 23%, against a bar of 9% and 39% for predicting no change", "least_change_taken_as_resolved": "26%"}, "mean bond length": {"bar": "missed, with an error in a change of 2.7% among films, against a bar of 2% and 22% for predicting no change", "least_change_taken_as_resolved": "4%"}, "mean coordination number": {"bar": "missed, with an error in a change of 13% (15% among films), against a bar of 10% and 69% for predicting no change", "least_change_taken_as_resolved": "17%"}}}, "atoms_in_the_cell": {"Al": 16, "N": 24, "O": 36, "Si": 20, "Zr": 4}, "density_g_per_cm3": 3.215, "youngs_modulus_gpa": 153.769, "mean_coordination": 4.35, "mean_bond_length_angstrom": 1.835, "formation_energy_ev_per_atom": -2.279, "static_dielectric_constant": 8.752, "refractive_index": 1.862, "bulk_modulus_gpa": 116.101, "shear_modulus_gpa": 60.101, "electronic_dielectric_constant": 3.372, "hse06_gap_between_levels_at_gamma_ev": 4.45, "failures": [], "structure_from_the_learned_potential": {"cubic_cell_side_angstrom": 10.556, "positions_angstrom": {"Al": [[7.222, 3.976, 2.041], [2.611, 10.068, 9.838], [4.076, 4.338, 8.357], [5.613, 9.711, 9.197], [2.071, 2.274, 10.486], [6.821, 9.808, 5.27], [1.743, 0.395, 6.528], [2.547, 6.078, 2.541], [4.99, 9.645, 1.366], [6.313, 5.939, 8.398], [2.089, 5.974, 5.742], [1.696, 5.522, 10.04], [8.729, 8.448, 10.372], [7.459, 3.663, 7.664], [8.129, 0.721, 9.036], [6.808, 0.997, 1.244]], "N": [[0.941, 4.599, 1.862], [5.759, 6.08, 4.88], [7.439, 9.456, 9.311], [7.219, 7.346, 2.794], [10.359, 5.197, 9.946], [5.82, 4.497, 7.327], [3.51, 7.142, 6.015], [3.588, 7.491, 3.306], [5.382, 0.443, 0.157], [6.546, 2.316, 2.46], [1.834, 3.305, 4.218], [3.974, 8.684, 9.271], [2.632, 3.961, 9.652], [4.761, 5.899, 9.39], [3.458, 4.421, 6.28], [1.697, 6.649, 8.584], [1.568, 9.819, 8.101], [0.707, 7.294, 6.196], [2.958, 6.347, 0.699], [7.928, 6.835, 0.133], [9.477, 8.105, 8.221], [1.133, 6.014, 4.02], [8.675, 4.163, 0.983], [6.024, 5.179, 1.382]], "O": [[7.672, 9.731, 6.729], [7.665, 4.675, 3.758], [3.232, 9.191, 1.12], [3.18, 1.222, 9.432], [9.774, 0.367, 8.596], [8.886, 9.146, 1.492], [7.588, 2.116, 8.267], [1.527, 0.466, 0.326], [5.485, 8.748, 4.997], [4.261, 10.052, 3.096], [5.821, 0.742, 4.805], [5.295, 0.558, 8.168], [5.421, 7.835, 0.764], [7.845, 4.994, 8.875], [1.776, 9.76, 3.272], [8.554, 4.243, 6.377], [3.275, 10.488, 5.661], [3.624, 4.572, 2.78], [6.85, 7.379, 7.636], [5.059, 3.053, 9.586], [6.608, 9.919, 2.045], [10.439, 9.152, 10.268], [0.453, 10.547, 5.431], [3.051, 2.58, 1.468], [10.22, 0.492, 2.866], [5.598, 3.382, 4.856], [0.972, 4.61, 6.454], [7.898, 2.251, 4.815], [1.912, 2.088, 6.783], [8.056, 9.662, 4.087], [9.91, 3.748, 4.053], [8.836, 6.625, 4.868], [8.29, 1.066, 0.288], [10.303, 8.477, 3.826], [3.864, 1.864, 3.822], [0.275, 2.502, 0.33]], "Si": [[4.802, 1.461, 9.421], [3.025, 8.966, 2.746], [3.043, 3.032, 3.058], [4.191, 0.427, 4.466], [7.869, 8.605, 7.844], [4.126, 7.222, 10.282], [10.455, 7.144, 4.713], [7.338, 6.287, 4.156], [10.513, 9.49, 8.619], [2.052, 3.432, 5.962], [5.138, 4.641, 5.773], [8.651, 5.343, 10.296], [7.81, 8.971, 2.691], [4.601, 7.409, 4.772], [0.711, 4.401, 3.511], [6.414, 2.195, 4.135], [0.31, 10.015, 3.945], [6.642, 6.72, 1.268], [8.572, 3.715, 4.875], [10.361, 4.022, 0.757]], "Zr": [[2.666, 8.054, 7.559], [4.211, 4.399, 0.656], [10.503, 6.176, 7.729], [10.181, 0.421, 0.91]]}}, "structure_relaxed_by_dft": {"cubic_cell_side_angstrom": 10.545, "positions_angstrom": {"Al": [[7.217, 3.976, 2.043], [2.612, 10.051, 9.848], [4.059, 4.352, 8.343], [5.604, 9.685, 9.172], [2.067, 2.264, 10.464], [6.819, 9.802, 5.262], [1.751, 0.391, 6.532], [2.548, 6.071, 2.538], [4.993, 9.627, 1.364], [6.304, 5.938, 8.399], [2.092, 5.962, 5.743], [1.701, 5.509, 10.036], [8.743, 8.434, 10.349], [7.443, 3.666, 7.658], [8.121, 0.729, 9.027], [6.801, 0.999, 1.234]], "N": [[0.931, 4.591, 1.863], [5.748, 6.08, 4.874], [7.436, 9.452, 9.307], [7.219, 7.341, 2.79], [10.352, 5.195, 9.938], [5.803, 4.495, 7.328], [3.505, 7.137, 6.01], [3.584, 7.487, 3.294], [5.378, 0.435, 0.145], [6.523, 2.322, 2.449], [1.83, 3.297, 4.217], [3.959, 8.667, 9.263], [2.64, 3.954, 9.647], [4.758, 5.891, 9.391], [3.441, 4.436, 6.276], [1.706, 6.614, 8.567], [1.571, 9.817, 8.099], [0.703, 7.286, 6.206], [2.947, 6.335, 0.701], [7.927, 6.833, 0.131], [9.469, 8.1, 8.228], [1.135, 6.009, 4.018], [8.664, 4.156, 0.98], [6.021, 5.178, 1.379]], "O": [[7.664, 9.725, 6.725], [7.651, 4.672, 3.752], [3.224, 9.186, 1.106], [3.178, 1.215, 9.416], [9.763, 0.378, 8.589], [8.894, 9.132, 1.488], [7.564, 2.121, 8.267], [1.531, 0.47, 0.337], [5.476, 8.751, 4.987], [4.263, 10.043, 3.079], [5.82, 0.74, 4.795], [5.284, 0.544, 8.143], [5.416, 7.83, 0.761], [7.839, 4.992, 8.864], [1.772, 9.768, 3.261], [8.532, 4.247, 6.37], [3.27, 10.471, 5.653], [3.62, 4.563, 2.776], [6.838, 7.376, 7.634], [5.066, 3.042, 9.591], [6.613, 9.913, 2.039], [10.448, 9.147, 10.256], [0.459, 10.531, 5.438], [3.048, 2.575, 1.463], [10.197, 0.507, 2.874], [5.581, 3.379, 4.86], [0.952, 4.599, 6.444], [7.88, 2.249, 4.801], [1.92, 2.085, 6.79], [8.062, 9.66, 4.087], [9.897, 3.742, 4.047], [8.829, 6.618, 4.858], [8.28, 1.074, 0.285], [10.3, 8.468, 3.825], [3.871, 1.855, 3.811], [0.271, 2.498, 0.312]], "Si": [[4.797, 1.451, 9.404], [3.017, 8.961, 2.738], [3.035, 3.02, 3.057], [4.193, 0.417, 4.46], [7.866, 8.6, 7.842], [4.114, 7.213, 10.278], [10.451, 7.135, 4.715], [7.327, 6.288, 4.156], [10.506, 9.49, 8.603], [2.046, 3.428, 5.96], [5.127, 4.646, 5.773], [8.644, 5.34, 10.286], [7.814, 8.964, 2.688], [4.588, 7.409, 4.764], [0.709, 4.396, 3.51], [6.39, 2.198, 4.123], [0.304, 10.013, 3.945], [6.644, 6.718, 1.263], [8.558, 3.713, 4.868], [10.348, 4.012, 0.754]], "Zr": [[2.646, 8.039, 7.554], [4.229, 4.371, 0.653], [10.491, 6.157, 7.725], [10.17, 0.417, 0.908]]}}, "run_times": ["melt and quench on the learned potential PET-MAD-S 1.6 (with VASP's single points, to correct its pressure), 6 runs (98 to 103 atoms): 4,060 to 6,754 s each on 4 vCPUs (AMD EPYC, Intel Xeon).", "r²SCAN+rVV10 relaxation in VASP, 6 runs (98 to 103 atoms): 163 to 332 s each on 16 vCPUs (AMD EPYC, Intel Xeon).", "r²SCAN response to a field in VASP, 4 runs (98 to 103 atoms): 1,233 to 1,425 s each on 16 vCPUs (AMD EPYC).", "r²SCAN+rVV10 force constants in VASP, 4 runs (98 to 103 atoms): 550 to 678 s each on 16 vCPUs (AMD EPYC).", "r²SCAN+rVV10 elastic constants in VASP, 6 runs (98 to 103 atoms): 536 to 853 s each on 16 vCPUs (AMD EPYC, Intel Xeon).", "HSE06 levels in VASP, 4 runs (98 to 103 atoms): 96 to 157 s each on 16 vCPUs (AMD EPYC, Intel Xeon).", "r²SCAN optical spectrum in VASP, 4 runs (98 to 103 atoms): 351 to 650 s each on 16 vCPUs (AMD EPYC, Intel Xeon)."]}